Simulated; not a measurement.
{"film": "amorphous Ga–Zn oxide (Ga:Zn = 2:1)", "defect": "an added H₂ molecule", "series": "H₂ molecules in amorphous Ga–Zn oxide (Ga:Zn = 2:1), from site to site", "method": "Plane-wave PAW DFT in our DFT code, at the one k-point (¼, ¼, ¼) and at the film's own fixed lattice. r²SCAN found the structures, with the middle of a smooth cutoff at 330 eV in the searches and then at 540 eV. HSE06, DD-PBE0 and HISS are single points at those structures, at 510 eV. DD-PBE0 has 1/ε∞ = 0.313 of exact exchange, by the film's calculated ε∞, and HISS is a double range-separated hybrid. An even number of electrons was relaxed without spin, and then tested for a lower magnetic state in r²SCAN, but in the hybrids only at saddles with a narrow gap. \"HSE06, relaxed\" is no single point, but has each structure converged again in HSE06. At each charge DFT relaxed starting structures about the site, and for a full shell that stayed there a learned potential proposed more. The lowest form at the site was taken, which needn't be the lowest in the cell. Where hops were searched, it then settled, step by step, into any lower minimum that it reaches with its electrons kept, either over less than 0.2 eV or, if that minimum is no hop away, by a way no higher than its lowest hop. Values are for the settled form unless they say otherwise. Only intact H₂ was searched, and a split pair may lie lower. Its turning is treated as a harmonic vibration, which is crude in a wide void. A formation energy has the Fermi level at the conduction edge, counts O from ½O₂ and H from ½H₂ at rest, and has Kumagai and Oba's correction for a charge's images. A level (q/q′) is the Fermi level at which those charges tie. Levels are counted from the same method's conduction edge in the perfect cell, with its atoms at rest, so a negative one is in the gap and a positive one in the band. That edge is at Γ, from a 2×2×2 mesh. Electrons that spread over more than a quarter of the atoms are the band's, and give no value. Atoms' shares and charges, lengths and harmonic wavenumbers are r²SCAN's. A free energy adds the ideal gas and three modes for each atom that comes or goes, and no other change in the film's vibrations or edges. To see whether the glass itself had relaxed, each full shell's form was undone, with any missing O put back in the best of up to 25 holes. A form one hop away wasn't, and may include such a gain. It's the end of one of the lowest few hops, and others may end lower. In, Ga and Zn count as bonded to O within 2.65, 2.35 and 2.5 Å, and to H within 2.45, 2.2 and 2.25. A bond to O is broken or made if it passes that by 0.15 Å on both sides. Coordinates are in Å from the O, the vacant site, the H or the middle of two H.", "film's_making": "The film is modelled by 8 cubic, periodic and stoichiometric cells of 168 atoms, with no surface and no hydrogen of their own. A learned potential cooled each from a melt, at 10 K/ps from 1,900 to 700 K, at no pressure. r²SCAN relaxed the cells to zero pressure, though a cube keeps a shear stress of about 1 GPa, and aged them: it put a vacancy (neutral, and +2) or a proton at each O, or a hydride beside each metal atom, relaxed, undid that and relaxed again, and kept any form that was over 0.04 eV lower with no O–O or metal–metal bond. A wider search can still find lower ones. A sputtered or ALD film isn't made so, and its structure may differ.", "known_errors": "At 34 sites r²SCAN's search was repeated with twice the effort and another seed. Of their 60 forms, 49 kept their energy within 0.05 eV. Seven came out lower, by up to 0.4 eV (about 30% of r²SCAN's gap), and four higher, by up to 0.75. Forms in five compositions were relaxed again in cells eight times as large, in r²SCAN at the lower cutoff and with no new search. Some bare vacancies then gave their electrons to the band, and fell by 0.4 to 1.5 eV (30% of r²SCAN's gap or more), so the small cell can hold forms that a film wouldn't. They were all three neutral ones whose filled level lay within 0.3 eV of the conduction edge, three of 13 from there to 0.7, and seven of nine at +1 within 0.6, but none of 13 deeper forms. With electrons kept at the defect, 39 levels moved by 0.05 eV (root mean square; 4% of that gap), and 81 formation energies by 0.06, but 20 others, in which more than five atoms move over 0.5 Å, by 0.18 (15%). At the same structures, 16 r²SCAN levels differed in VASP by 0.04 eV, and 40 formation energies by 0.07 (root mean squares; 3 and 5% of the gap). From each method's conduction edge, 29 levels lay on average 0.57 eV higher in r²SCAN than in the RPA with G₀W₀'s edge, and 0.40 higher in HSE06 (19 and 14% of G₀W₀'s gap). DD-PBE0's and HISS's differed from the RPA's by 2 and 5% of it (root mean squares), though their gaps are 17% wider.", "lab_check": "We found no measured energy of H₂ in such a film, so that is unchecked. In crystalline ZnO, r²SCAN's harmonic H–H stretch was 1.4% under the one that measured lines imply.", "cell": {"atoms": "Ga48 Zn24 O96", "side_Å": 12.9, "film's_density_g/cm³": 5.08}, "site": "cell 7, site 84, an O that was chosen beside its cell's widest void", "cell's_gap_eV": {"r²SCAN": 1.65, "HSE06": 2.89, "DD-PBE0": 4.23, "HISS": 3.79, "HSE06, relaxed": 2.83}, "charges": [{"charge": "0", "starting_structures": "32, of which 2 went to another place or bonding", "hydrogen_is": "H₂", "hydrogen": [{"nearest_O_Å": 2.602, "other_H_Å": 0.749, "Bader_charge_e": -0.06}, {"nearest_O_Å": 2.276, "other_H_Å": 0.749, "Bader_charge_e": 0.04}], "from_the_chosen_site_Å": 2.47, "film's_change": {"furthest_move": "Zn by 0.48 Å", "bonds_broken": "1 Zn–O", "bonds_made": "1 Zn–O"}, "atoms_within_3.5_Å_xyz": "H 0.03 -0.02 0.37; H -0.03 0.02 -0.37; O -0.21 -0.67 -2.54; O 1.33 -1.75 1.82; Ga -1.25 2.22 1.45; O -1.41 0.66 2.55; O 2.35 1.22 1.63; O 0.36 2.96 1.02; O -2.32 2.17 0.00; Ga 2.71 -0.59 1.61; O -2.95 -0.40 -1.20; Ga 1.97 2.57 0.32; O 3.08 -1.27 -0.04; Zn -1.87 0.29 -2.79; O 2.03 2.25 -1.51; Ga -0.26 -2.44 -2.36; Ga 1.51 -3.03 0.43", "H's_wavenumbers_cm⁻¹": [4283, 505, 460, 352, 297, 169], "formation_energy_eV": {"r²SCAN": -0.05, "HSE06": 0.03, "DD-PBE0": -0.01, "HISS": -0.09, "HSE06, relaxed": 0.06}, "to_add_for_a_free_energy_eV": {"for its H, against 0.05 bar of H₂": {"100 °C": 0.56, "250 °C": 0.75, "400 °C": 0.95}}}], "note_on_the_runs": "A run of rough relaxations has up to four, with the time of all and the steps of the longest.", "run_times": ["rough r²SCAN relaxations of a search, in our DFT code, 10 runs (168 to 170 atoms): 127 to 1,153 s each on 4 vCPUs (AMD EPYC, Intel Xeon).", "relaxations with a learned potential, and not DFT (170 atoms): 5 s on one shared H100.", "r²SCAN relaxation and single point, in our DFT code (170 atoms): 173 s on 8 vCPUs (AMD EPYC).", "single points in HSE06, DD-PBE0, HISS, with the search for lower states, in our DFT code (170 atoms): 37 s on one H100.", "HSE06 relaxation and single point, in our DFT code (170 atoms): 23 s on one H100.", "r²SCAN force constants by finite differences, in our DFT code (170 atoms): 335 s on 8 vCPUs (AMD EPYC).", "the molecule H₂ in each method, in our DFT code (2 atoms): 56 s on one H200.", "rough r²SCAN relaxations of a search, in our DFT code (168 atoms): 8 s on one H200.", "r²SCAN relaxation and single point, in our DFT code (168 atoms): 11 s on one H200.", "single points in HSE06, DD-PBE0, HISS, with the search for lower states, in our DFT code (168 atoms): 35 s on one H200.", "HSE06 relaxation and single point, in our DFT code (168 atoms): 19 s on one H200.", "single points in r²SCAN, HSE06, DD-PBE0, HISS, with the search for lower states, in our DFT code (168 atoms): 110 s on one H200.", "single points in HSE06, with the search for lower states, in our DFT code (168 atoms): 32 s on one H200."]}